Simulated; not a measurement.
{"formula": "Ba2InSbSe5", "space_group": "Cmc2_1", "property": "an insulator's quasiparticle gap, with spin–orbit coupling", "method": {"name": "G₀W₀ with spin–orbit coupling, starting from the crystal as relaxed in r²SCAN+rVV10", "program": "dft", "run_in": "G₀W₀ with spin–orbit coupling", "as_run": ["G₀W₀ from r²SCAN, by the DFT code, on the structure that r²SCAN+rVV10 relaxed in the DFT code, with the screening's full dependence on frequency and without phonons. Each band edge is then moved as spin–orbit coupling moves it in r²SCAN."], "by_quantity": ["band gap, least direct gap: G₀W₀ from r²SCAN, plus r²SCAN's shift by spin–orbit coupling"], "in_general": "One step of many-body perturbation theory corrects the band edges, usually r²SCAN's. With elements beyond Ni, each then moves as spin–orbit coupling moves it in r²SCAN. Excitons and phonons are left out. On 23 heavy-atom crystals it missed measured gaps by 0.2 eV on average and 0.9 at worst, mostly too wide. Beyond those, CsF's was 0.8 too narrow. Copper's filled d levels make gaps about 1 eV too narrow, probably partly because our basis is incomplete. The DFT code calculates the quasiparticle levels, and r²SCAN's with and without the coupling. Our own scripts extrapolate the first in plane waves and k-points, interpolate them onto the crystal's denser bands, and add the coupling's effect.", "caveats": ["No parameter was fitted to measurement, but r²SCAN is G₀W₀'s usual start here because it came nearest to measured gaps in tests, which may have included this crystal."]}, "notes": ["G₀W₀ from r²SCAN, by the DFT code, on the structure that r²SCAN+rVV10 relaxed in the DFT code, with the screening's full dependence on frequency and without phonons. Each band edge is then moved as spin–orbit coupling moves it in r²SCAN."], "caution": "Some of these results are doubtful; see the notes after them.", "values": {"band_gap_by_G₀W₀_plus_r²SCAN's_shift_by_spin–orbit_coupling_in_eV": 1.74, "least_direct_gap_by_G₀W₀_plus_r²SCAN's_shift_by_spin–orbit_coupling_in_eV": 2.24, "excess_of_the_least_direct_gap_over_the_band_gap_by_G₀W₀_plus_r²SCAN's_shift_by_spin–orbit_coupling_in_eV": 0.5}, "structure": {"cell": {"a": 4.304, "b": 19.022, "c": 13.157}, "sites": [["Ba", "4a", 0, 0.1134, 0], ["Ba", "4a", 0, 0.1297, 0.3788], ["In", "4a", 0, 0.4393, 0.2418], ["Sb", "4a", 0, 0.218, 0.6658], ["Se", "4a", 0, 0.0439, 0.6306], ["Se", "4a", 0, 0.2836, 0.0252], ["Se", "4a", 0, 0.3104, 0.3213], ["Se", "4a", 0, 0.3545, 0.687], ["Se", "4a", 0, 0.4963, 0.9121]], "relaxed_in": "r²SCAN+rVV10", "starting_structure": "a measured one from the Crystallography Open Database"}, "notes_on_the_results": {"notes": ["Band gap in G₀W₀, with spin–orbit coupling: 1.74 eV, indirect, from a point near k = (0.26, 0.99, 0) to Γ. The least direct gap is 2.24 eV, at Γ. Here k is in the reciprocal axes of the conventional cell. Without the coupling the band gap is 1.76 eV. The steps and the error that follow are of that gap.", "In r²SCAN without rVV10, G₀W₀'s two edge states lie 1.13 eV apart. With bare exact exchange in place of r²SCAN's exchange and correlation they would lie 6.1 eV apart, so screening takes back 4.3 eV. The quasiparticles' weights Z are 0.76 at the top and 0.79 at the bottom.", "Convergence: 10 k-points, with the screening and the empty bands cut off at 100 eV, give an unconverged 1.66 eV. Extrapolating the mesh, from 5 and 10 points, changes that by +0.03 eV. Extrapolating the basis, by runs with harder PAW files and cutoffs of up to 260 eV on a coarser mesh, and by a remainder that is fitted to higher cutoffs in small cells, changes it by +0.07 eV. An edge lies between the mesh's points, where the correction is interpolated. The numerical error is about ±0.06 eV, mostly from the basis."], "on_the_method": {"caveats": ["An edge lies between the mesh's points, where the correction is interpolated. The numerical error is about ±0.06 eV, mostly from the basis."], "uncertainty_of_the_calculation": {"band gap": "0.06 eV"}}}, "run_times": {"this_calculation": ["G₀W₀@r²SCAN quasiparticle energies with their ground state, 3 runs (18 atoms): from 60 s (3 k-points, 1,351 bands, 100 eV screening cutoff) to 1.9 min (5 k-points, 1,351 bands, 100 eV screening cutoff) on 4 vCPUs (Intel Xeon), summing to 4.6 min.", "G₀W₀@r²SCAN quasiparticle energies with their ground state, 2 runs (18 atoms): 95 s (10 k-points, 1,351 bands, 100 eV screening cutoff) and 5.9 min (3 k-points, 2,734 bands, 165 eV screening cutoff) on 16 vCPUs (AMD EPYC).", "G₀W₀@r²SCAN quasiparticle energies with their ground state (18 atoms, 3 k-points, 5,269 bands, 260 eV screening cutoff): 3.2 min on 60 vCPUs (AMD EPYC).", "r²SCAN+rVV10 single point with band energies, 2 runs (18 atoms, 20 k-points): 45 s (bands at 3 k-points) and 70 s (bands at 2 k-points) on 4 vCPUs (Intel Xeon).", "r²SCAN single point, 2 runs (18 atoms): 50 s (20 k-points) and 2.4 min (80 k-points) on 4 vCPUs (Intel Xeon).", "r²SCAN single point with band energies, 2 runs (18 atoms, 20 k-points): 12 s (bands at 21 k-points) and 18 s (bands at 49 k-points) on 16 vCPUs (AMD EPYC).", "r²SCAN single point with band energies, 2 runs (18 atoms, 20 k-points): 61 s (bands at 2 k-points) and 2.0 min (bands at 17 k-points) on 4 vCPUs (Intel Xeon).", "r²SCAN+SOC single point with band energies (18 atoms, 20 k-points, with a search for the band edges over many further k-points): 68 s on 16 vCPUs (AMD EPYC).", "Together these used 6.5 vCPU-hours."]}}